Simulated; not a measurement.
{"formula": "Y3RhPd2In3", "space_group": "P-62m", "property": "orbital make-up of the electronic states", "method": {"name": "r²SCAN, with Löwdin's projections of the states", "program": "our DFT code", "known_error": "In our tests on 61 crystals, our DFT code and VASP agreed within 0.05 eV on a centre and 1 point on a share nine times in ten, but another choice of orbitals often changes a share by 10 to 60% of itself, and typically moves a centre by 0.1 eV, or by 0.3 for an early metal's d and 0.7 for a metal's p."}, "notes": ["Our DFT code projects the states on free atoms' orbitals, made orthogonal by Löwdin's method, and our own script averages over energy, so counts and shares are approximate.", "A shell's centre is the mean energy of the middle 80% of its filled states, over all its element's atoms, and its marks are the means around their 10% and 90% points. Its count includes its share of the bonds, so a formally empty shell has one too.", "Energies are from the Fermi level, and states are counted down to −12 eV, or −17 for Y 4d, In 5s and In 5p. A shell may have gaps between its marks, so its centre is a mean and needn't be a level. Weight in a distant band can pull a mark far out, and the centre too.", "Densities of states are of both spins, and are converged to about 5%, except beside narrow peaks and in dips. Those at the Fermi level are averaged over about 0.1 eV, so beside a steep edge they take in its tail.", "The rest of the states lies in shells that aren't named, such as most elements' outer s, or in no orbital, as between the atoms. Most metals' empty p shells aren't projected on, so their neighbours' counts and shares take in part of that weight.", "The d shell of Y is wide enough to take in part of the neighbours' states, so its weight in the filled states and at the Fermi level can be too high.", "These states are calculated without spin–orbit coupling, which would split In 5p."], "structure": {"cell": {"a": 7.607, "c": 3.882}, "sites": [["Y", "3f", 0.4036, 0, 0], ["Rh", "1a", 0, 0, 0], ["Pd", "2d", "1/3", "2/3", 0.5], ["In", "3g", 0.7447, 0, 0.5]], "relaxed_in": "r²SCAN", "starting_structure": "a calculated one from the Open Quantum Materials Database"}, "values": {"filled_shells": {"Y 4d": {"electrons_per_atom": 2.0, "centre_eV": -2.29, "lower_mark_eV": -5.4, "upper_mark_eV": -0.2}, "Rh 4d": {"electrons_per_atom": 8.5, "centre_eV": -2.21, "lower_mark_eV": -3.6, "upper_mark_eV": -1.0}, "Pd 4d": {"electrons_per_atom": 9.3, "centre_eV": -3.39, "lower_mark_eV": -4.0, "upper_mark_eV": -2.5}, "In 5s": {"electrons_per_atom": 1.1, "centre_eV": -5.91, "lower_mark_eV": -7.7, "upper_mark_eV": -2.0}, "In 5p": {"electrons_per_atom": 2.2, "centre_eV": -2.46, "lower_mark_eV": -5.3, "upper_mark_eV": -0.4}}, "states_at_the_fermi_level_per_eV_per_atom": 0.81, "mean_states_per_eV_per_atom_in_ranges_from_the_fermi_level": {"−1.5 to 0 eV": 0.55, "−0.3 to 0 eV": 0.66, "0 to 0.3 eV": 0.79, "0 to 1.5 eV": 0.49}, "shares_at_the_fermi_level_percent": {"Y 4d": 45, "In 5p": 31, "Rh 4d": 8, "Pd 4d": 5, "In 5s": 1, "the rest": 10}, "states_at_the_fermi_level_per_eV_per_atom_of_its_element": {"Y 4d": 1.09, "Rh 4d": 0.6, "Pd 4d": 0.16, "In 5s": 0.027, "In 5p": 0.76}}, "ground_state": {"method": "r²SCAN", "program": "our DFT code", "energy_above_hull_meV_per_atom": 9, "magnetic_order": "none"}, "notes_on_the_results": {"notes": ["Within 1.5 eV of the Fermi level the density of states, per eV and atom and averaged over about 0.1 eV, is highest (0.92) at +0.05 eV. It stays above half of that from −1.03 to +0.53 eV. Within 1.5 eV of the Fermi level it is lowest (0.29) at +0.95 eV."]}, "run_times": {"this_property": ["Our DFT code, r²SCAN single point with density of states (9 atoms, 324 k-points, 1,700-point k-mesh for the density of states): 23 s on 16 vCPUs (AMD EPYC)."]}}